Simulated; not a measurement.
{"formula": "LaCuRhSi2", "space_group": "I4/mmm", "property": "random alloy", "of": {"alloy": "La(Cu1-xRhx)2Si2", "x": 0.5}, "method": {"name": "r²SCAN on a special quasirandom cell of 60 atoms, at 0 K and without the entropy of mixing", "program": "The DFT code, and icet 4.0 for the arrangement", "known_error": "We have no test on such alloys, and in our tests on eight alloys of two metals, the mixing energy missed the measured or fitted one by 17 meV per atom on average, and by 48 in Cu–Au."}, "notes": ["Neither end member was found to have moments, and the cell was calculated without spin.", "The distances are means over each shared site's 4 nearest atoms.", "The formation energy is relative to double hcp La, fcc Rh, fcc Cu and diamond Si."], "structure": {"cell": {"a": 4.184, "c": 9.921}, "sites": [["La", "2a", 0, 0, 0], [{"Cu": 0.5, "Rh": 0.5}, "4d", 0, 0.5, 0.25], ["Si", "4e", 0, 0, 0.3732]], "relaxed_in": "r²SCAN", "starting_structure": "one between the relaxed LaCu2Si2 and LaRh2Si2, both begun in the structure of LaCu2Si2, which is a calculated one from the Materials Project"}, "values": {"mixing_energy_meV_per_atom": 39.3, "interaction_parameter_eV_per_shared_site": 0.393, "formation_energy_eV_per_atom": -0.833, "density_g_per_cm3": 6.91, "volume_Å3_per_atom": 17.37, "volume_above_vegards_law_percent": 0.2, "mean_nearest_neighbour_distances_Å": {"Cu–Si": 2.43, "Rh–Si": 2.42}}, "ground_state": {"method": "r²SCAN", "program": "dft", "energy_above_hull_meV_per_atom": 39}, "notes_on_the_results": {"notes": ["The mixing energy takes the end members on the cell's own k-points, and would be 39.3 meV per atom with them on their usual meshes. In our tests on small cells of metals, the k-points left errors of up to 4 meV per atom in the mixing energy.", "The structure is the supercell's average, in LaCu2Si2's symmetry, and the atoms lie up to 0.08 Å from its sites. A learned potential took the relaxation's first steps, and DFT finished it."]}, "run_times": {"this_property": ["The learned potential PET-MAD, first guess at the structure, which DFT may not use, 2 runs (5 atoms): 11 s each on 4 vCPUs (AMD EPYC).", "r²SCAN single point, 5 runs (5 atoms): from 4 s (400 k-points, light settings) to 6 s (1,125 k-points) on 4 vCPUs (AMD EPYC), summing to 25 s.", "r²SCAN relaxation (5 atoms, 512 k-points, 5 steps): 9 s on 4 vCPUs (AMD EPYC).", "r²SCAN single point with band energies (5 atoms, 512 k-points, bands at 284 k-points): 11 s on 4 vCPUs (AMD EPYC).", "r²SCAN single point, 10 runs: from 6 s (5 atoms, 392 k-points, light settings) to 24 s (10 atoms, 200 k-points, spin-polarised, light settings) on 4 vCPUs (Intel Xeon), summing to 2.3 min.", "r²SCAN single point, 4 runs: from 15 s (10 atoms, 288 k-points, spin-polarised, light settings) to 6.7 min (60 atoms, 120 k-points) on 16 vCPUs (Intel Xeon), summing to 7.8 min.", "r²SCAN relaxation (5 atoms, 512 k-points, 6 steps): 15 s on 4 vCPUs (Intel Xeon).", "r²SCAN relaxation (60 atoms, 48 k-points, 5 steps): 5.2 min on 16 vCPUs (Intel Xeon).", "r²SCAN single point with band energies (5 atoms, 512 k-points, bands at 210 k-points): 14 s on 4 vCPUs (Intel Xeon).", "The learned potential PET-MAD, relaxations of the shaken end members, with the choice of their supercell (60 atoms): 25 s on 4 vCPUs (Intel Xeon).", "icet and the learned potential PET-MAD, search for a special quasirandom structure, and its relaxation to start DFT from (60 atoms): 25 s on 4 vCPUs (Intel Xeon).", "Together these used 3.8 vCPU-hours.", "Its runs, timed or not, include those on its pure end members."]}}